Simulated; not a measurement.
{"formula": "Bi2ZnF8", "space_group": "C2/m", "property": "electronic permittivity and Born charges", "method": {"name": "HSE06 perturbation theory, with the ions held, on the structure from r²SCAN", "program": "dft", "known_error": "In our tests of HSE06 on 19 crystals without moments, the electronic permittivity was typically 2% from the measured one, and at worst 35% too low."}, "notes": ["The indices and the reflectance, at normal incidence, hold well below the gap and above the vibrations, and the polarisability is by Clausius and Mossotti's relation. A single permittivity is a mean over directions, and the single index and the reflectance follow from the mean electronic permittivity. The principal indices are listed lowest first, and the birefringence is their spread.", "Tensors have x along a and y in the plane of a and b, and a Born tensor is that of the atom at its site's listed position, with a row for each direction of the field. An element's sites are numbered in the structure's order.", "The structure's stability wasn't tested in HSE06.", "The values leave out spin–orbit coupling.", "The remaining notes are on the crystal's structure and ground state.", "Without spin–orbit coupling, the gap in r²SCAN of a compound of Pb, Bi or Po can be far wider than the real one, as it is in PbTe and Bi₂Te₃.", "With spin–orbit coupling a gap in r²SCAN is usually too narrow, so it needn't be nearer the real one than the gap without."], "structure": {"cell": {"a": 9.821, "b": 7.3, "c": 4.714, "beta": 109.96}, "sites": [["Bi", "4i", 0.3223, 0, 0.6485], ["Zn", "2a", 0, 0, 0], ["F", "4i", 0.1286, 0, 0.7573], ["F", "4i", 0.4107, 0, 0.1607], ["F", "8j", 0.1421, 0.1887, 0.2618]], "relaxed_in": "r²SCAN", "starting_structure": "a calculated one from the Alexandria database"}, "values": {"electronic_permittivity": 2.8, "refractive_index": 1.67, "principal_refractive_indices": [1.651, 1.682, 1.688], "birefringence": 0.037, "reflectance_below_the_gap": 0.063, "electronic_polarisability_Å3_per_formula_unit": 14.2, "electronic_permittivity_tensor": [[2.78, 0, 0.06], [0, 2.83, 0], [0.06, 0, 2.79]], "born_charges_e": [{"site": "Bi", "mean": 4.38, "tensor": [[4.19, 0, 0.37], [0, 4.64, 0], [0.28, 0, 4.32]]}, {"site": "Zn", "mean": 2.62, "tensor": [[2.94, 0, -0.05], [0, 2.41, 0], [0.24, 0, 2.52]]}, {"site": "F1", "mean": -1.27, "tensor": [[-2.32, 0, 0.53], [0, -0.61, 0], [0.54, 0, -0.88]]}, {"site": "F2", "mean": -1.5, "tensor": [[-1.6, 0, -0.14], [0, -0.51, 0], [-0.01, 0, -2.38]]}, {"site": "F3", "mean": -1.46, "tensor": [[-0.87, 0.01, -0.37], [0.02, -2.36, -0.04], [-0.47, 0.06, -1.16]]}]}, "ground_state": {"method": "r²SCAN", "program": "dft", "energy_above_hull_meV_per_atom": 25, "magnetic_order": "none"}, "run_times": {"this_property": ["HSE06 single point (11 atoms, 18 k-points): 8 s on 16 vCPUs (AMD EPYC).", "HSE06 DFPT permittivity and Born charges with their ground state (11 atoms, 18 k-points, further k-points of its own for the field's response): 26 s on 16 vCPUs (AMD EPYC).", "Together these used 9.1 vCPU-minutes."]}}